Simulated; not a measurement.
{"formula": "BaGa2GeS6", "space_group": "P1", "property": "dielectric response", "method": {"name": "r²SCAN perturbation theory, at 0 K", "program": "dft", "known_error": "In our tests against measurements, in r²SCAN, electronic permittivities of main-group and closed-shell compounds were typically 4% too high (65 crystals), and static ones under 20 were 4% off (85, mostly measured at room temperature)."}, "notes": ["The indices and the reflectance, at normal incidence, hold well below the gap and above the vibrations, and the polarisability is by Clausius and Mossotti's relation. A single permittivity is a mean over directions, and the single index and the reflectance follow from the mean electronic permittivity. The principal indices are listed lowest first, and the birefringence is their spread.", "Tensors have x along a and y in the plane of a and b, and a Born tensor is that of the atom at its site's listed position, with a row for each direction of the field. An element's sites are numbered in the structure's order.", "The listed frequencies are harmonic, at Γ and transverse, with each degenerate set given once. Stability away from Γ wasn't calculated.", "The static permittivity is for a cell that keeps its shape, so it leaves out any part from a piezoelectric strain.", "The remaining notes are on the crystal's structure and ground state.", "The gap in r²SCAN is typically 20 to 30% too narrow, by our tests."], "caution": "Some of these results are doubtful; see the notes after them.", "values": {"static_permittivity": 13.1, "electronic_permittivity": 5.29, "ionic_permittivity": 7.79, "refractive_index": 2.3, "principal_refractive_indices": [2.269, 2.286, 2.342], "birefringence": 0.072, "reflectance_below_the_gap": 0.155, "electronic_polarisability_Å3_per_formula_unit": 33.2, "static_permittivity_tensor": [[13.3, 0.3, 0.2], [0.3, 13.7, 1.0], [0.2, 1.0, 12.2]], "electronic_permittivity_tensor": [[5.28, 0.05, 0.11], [0.05, 5.27, 0.12], [0.11, 0.12, 5.31]], "born_charges_e": [{"site": "Ba", "mean": 3.0, "tensor": [[3.0, 0.07, 0.13], [-0.03, 2.99, 0.14], [0.11, 0.05, 3.02]]}, {"site": "Ga1", "mean": 2.59, "tensor": [[2.56, -0.29, -0.58], [0.18, 2.32, -0.23], [0.37, 0.42, 2.89]]}, {"site": "Ga2", "mean": 2.56, "tensor": [[2.34, -0.11, 0.04], [0.35, 2.88, 0.55], [-0.08, -0.57, 2.45]]}, {"site": "Ge", "mean": 2.77, "tensor": [[3.05, 0.39, 0.62], [-0.51, 2.71, -0.26], [-0.19, 0.22, 2.57]]}, {"site": "S1", "mean": -1.88, "tensor": [[-1.73, -0.04, 0.25], [-0.11, -1.82, 0.41], [0.29, 0.53, -2.08]]}, {"site": "S2", "mean": -1.73, "tensor": [[-2.27, 0.35, 0.35], [0.29, -1.44, -0.02], [0.31, -0.09, -1.47]]}, {"site": "S3", "mean": -1.93, "tensor": [[-1.65, -0.15, -0.13], [-0.3, -1.55, -0.23], [-0.34, -0.11, -2.6]]}, {"site": "S4", "mean": -1.76, "tensor": [[-1.63, 0.4, -0.12], [0.44, -2.12, 0.38], [-0.02, 0.33, -1.52]]}, {"site": "S5", "mean": -1.81, "tensor": [[-1.4, -0.1, -0.31], [0.04, -2.3, -0.54], [-0.12, -0.42, -1.74]]}, {"site": "S6", "mean": -1.82, "tensor": [[-2.27, -0.52, -0.25], [-0.35, -1.67, -0.2], [-0.33, -0.37, -1.51]]}], "infrared_active_frequencies_cm-1": [53, 54, 62, 99, 110, 116, 125, 134, 136, 156, 162, 165, 174, 181, 194, 305, 316, 322, 329, 337, 358, 369, 371, 376, 382, 398, 405], "permittivity_that_each_adds": [1.86, 1.57, 1.47, 0.06, 0.08, 0.05, 0.03, 0.07, 0.05, 0.29, 0.1, 0.33, 0.21, 0.16, 0.07, 0.05, 0.26, 0.12, 0.22, 0.18, 0.09, 0.05, 0.13, 0.04, 0.1, 0.1, 0.04], "other_optical_frequencies_cm-1": [], "highest_polar_longitudinal_frequency_cm-1": 419}, "structure": {"cell": {"a": 6.245, "b": 6.287, "c": 6.389, "alpha": 99.55, "beta": 102.36, "gamma": 99.21}, "sites": [["Ba", "1a", 0, 0, 0], ["Ga", "1a", 0.2026, 0.4759, 0.5876], ["Ga", "1a", 0.4652, 0.6126, 0.174], ["Ge", "1a", 0.6181, 0.1887, 0.4479], ["S", "1a", 0.1296, 0.5603, 0.2535], ["S", "1a", 0.2946, 0.1356, 0.5388], ["S", "1a", 0.4277, 0.7439, 0.8619], ["S", "1a", 0.5659, 0.2763, 0.1216], ["S", "1a", 0.748, 0.8777, 0.4159], ["S", "1a", 0.8837, 0.4138, 0.7164]], "relaxed_in": "r²SCAN", "starting_structure": "a calculated one from the Materials Project"}, "ground_state": {"method": "r²SCAN", "program": "dft", "energy_above_hull_meV_per_atom": 0, "magnetic_order": "none"}, "notes_on_the_results": {"notes": ["The k-mesh may be coarse for the vibrations. It wasn't refined further, since a small error in their forces would change the static permittivity by under 4%.", "Of the 7.79 that the ions add to the mean permittivity, 1.86 comes from the vibration at 53 cm⁻¹ (kinetic energy 74% Ba and 11% S), 1.57 from that at 54 cm⁻¹ (74% Ba, 11% S and 11% Ga) and 1.47 from that at 62 cm⁻¹ (72% Ba, 14% Ga and 11% S). The polar vibrations' mean frequency, weighted by what each adds and taken over inverse squares, is 69 cm⁻¹.", "The lowest optical vibration's kinetic energy is 74% Ba and 11% S, and the highest one's 69% S and 29% Ge."]}, "run_times": {"this_property": ["r²SCAN DFPT Γ-point phonons, permittivity and Born charges with their ground state (10 atoms, 48 k-points, further k-points of its own for the field's response): 5 s on one H100 GPU."]}}